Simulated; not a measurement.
{"formula": "Ba2La(CO3)3F", "space_group": "P2_1/m", "property": "large polarons", "method": {"name": "r²SCAN, by Fröhlich's model and Feynman's solution of it, from the band masses, the Born charges and the vibrations at Γ", "program": "dft", "known_error": "In our tests on six simple semiconductors and halides, the electrons' coupling lay within 20% of the value that follows from measurements in five (listed by Devreese, arXiv:cond-mat/0004497) and was half of it in CuCl (whose measured phonon we took from memory), and holes, edges of d or f bands and compounds of Pb, Bi or Po weren't tested."}, "notes": ["Masses are in electron masses, at the polar phonons' energy from each band edge, and α is the Fröhlich coupling. The model leaves out short-range forces, which can trap a carrier whatever its α.", "Here k is in the reciprocal vectors of the cell that is given.", "The remaining notes are on the crystal's structure and ground state.", "The gap in r²SCAN is typically 20 to 30% too narrow, by our tests."], "caution": "Some of these results are doubtful; see the notes after them.", "structure": {"cell": {"a": 6.656, "b": 5.118, "c": 13.144, "beta": 102.64}, "sites": [["Ba", "2e", 0.2152, 0.25, 0.4251], ["Ba", "2e", 0.2742, 0.25, 0.0835], ["La", "2e", 0.2262, 0.25, 0.7384], ["C", "2e", 0.6681, 0.25, 0.372], ["C", "2e", 0.7459, 0.25, 0.0718], ["C", "2e", 0.7856, 0.25, 0.7734], ["O", "2e", 0.611, 0.25, 0.799], ["O", "2e", 0.8083, 0.25, 0.3171], ["O", "2e", 0.8664, 0.25, 0.0086], ["O", "4f", 0.1221, 0.5338, 0.2375], ["O", "4f", 0.3215, 0.5322, 0.8989], ["O", "4f", 0.4016, 0.5309, 0.6039], ["F", "2e", 0.9814, 0.25, 0.5711]], "relaxed_in": "r²SCAN", "starting_structure": "a calculated one from the Materials Project"}, "values": {"electron_frohlich_coupling": null, "electron_polaron_binding_meV": null, "electron_polaron_mass_m_e": null, "hole_frohlich_coupling": 8.73, "hole_polaron_binding_meV": null, "hole_polaron_mass_m_e": null, "mean_longitudinal_polar_phonon_meV": 46}, "ground_state": {"method": "r²SCAN", "program": "dft", "energy_above_hull_meV_per_atom": 0, "magnetic_order": "none"}, "notes_on_the_results": {"notes": ["ε∞ is 2.93 and ε₀ is 9.54, and 1/ε∞ − 1/ε₀, as a mean over directions, is 0.237. The longitudinal polar modes that screen most lie between 29 and 188 meV. One mean stands for them only roughly.", "Electrons, at the zone-boundary point k = (0.5, 0, 0): their bands are flat in some direction, so they have no mass, and the model doesn't apply.", "Holes, at the zone-boundary point k = (0.5, 0, −0.5): the conductivity mass is 2.8, and α uses ⟨√m⟩² = 4.0. Summed over the polar modes, α is 8.73, and with a mean phonon of 45 meV the length √(ħ/2mω) is 4.6 Å. The polaron is bound by 493 meV, and its mass is 970. With the band's anisotropy, the coupling is taken to add to the polaron's mass as α = 12.52 would in a round band. By direction and band, the masses run from about 1.4 to 92 or more, so one mass stands for them only roughly. The polaron's binding and mass count as no value, since so strongly coupled a carrier may well trap itself and hop, which a large polaron's model doesn't describe."]}, "run_times": {"this_property": ["r²SCAN DFPT Γ-point phonons, permittivity and Born charges with their ground state (32 atoms, 24 k-points, further k-points of its own for the field's response): 1.7 min on 16 vCPUs (AMD EPYC).", "r²SCAN single point with band energies, 4 runs (32 atoms, 24 k-points): from 9 s (bands at 10 k-points) to 34 s (bands at 105 k-points) on 16 vCPUs (AMD EPYC), summing to 76 s.", "Together these used 47 vCPU-minutes."]}}